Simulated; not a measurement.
{"formula": "MoO3", "space_group": "Pc", "property": "infrared spectrum", "method": {"name": "r²SCAN+rVV10, from the harmonic vibrations at Γ and the Born charges, with the response to a field in r²SCAN", "program": "dft", "known_error": "In our tests of r²SCAN on 200 measured infrared and Raman lines of 41 crystals, half of the frequencies were within 1.6% and nine in ten within 7%, soft ones worst, but no intensity was compared with a measurement."}, "notes": ["By symmetry, the optical modes are 22A′ + 23A″, seen in both Raman and infrared spectra.", "Only a few kinds of bond are examined in naming a mode's motion, so it may also stretch others.", "The lines are at their harmonic, transverse frequencies. Stability away from Γ wasn't calculated. Intensities are areas, averaged over directions and for a mole of the formula as it's written. A relative one has the largest as 100. Brackets give the direction of the field that is absorbed. Only the main shares of the kinetic energy are given.", "The remaining notes are on the crystal's structure and ground state.", "The gap in r²SCAN+rVV10 is typically 20 to 30% too narrow, by our tests."], "caution": "The crystal's structure or ground state is in some doubt; see the notes after the results.", "structure": {"cell": {"a": 7.474, "b": 5.168, "c": 5.364, "beta": 90.73}, "sites": [["Mo", "2a", 0, 0.2684, 0], ["Mo", "2a", 0.4997, 0.2498, 0.0074], ["O", "2a", 0.0689, 0.452, 0.6666], ["O", "2a", -0.018, 0.0423, 0.2409], ["O", "2a", 0.2742, 0.1612, -0.0282], ["O", "2a", 0.5693, -0.0465, 0.7526], ["O", "2a", 0.4804, 0.548, 1.1624], ["O", "2a", 0.7732, 0.3379, 0.942]], "relaxed_in": "r²SCAN+rVV10", "starting_structure": "a calculated one from the Alexandria database"}, "values": {"infrared_active_lines": 45, "strongest_line_cm-1": 684, "its_intensity_km_per_mol": 2295, "total_intensity_km_per_mol": 7654, "highest_polar_longitudinal_frequency_cm-1": 1019, "lines": [{"frequency_cm-1": 83, "symmetry": "A′ (⊥ b)", "relative_intensity": 0, "raman_active": true, "kinetic_energy": "Mo 73%, O 27%"}, {"frequency_cm-1": 84, "symmetry": "A″ (∥ b)", "relative_intensity": 0, "raman_active": true, "kinetic_energy": "Mo 66%, O 34%"}, {"frequency_cm-1": 94, "symmetry": "A″ (∥ b)", "relative_intensity": 3, "raman_active": true, "kinetic_energy": "O 81%, Mo 19%"}, {"frequency_cm-1": 94, "symmetry": "A′ (⊥ b)", "relative_intensity": 4, "raman_active": true, "kinetic_energy": "O 93%"}, {"frequency_cm-1": 130, "symmetry": "A″ (∥ b)", "relative_intensity": 0, "raman_active": true, "kinetic_energy": "Mo 86%"}, {"frequency_cm-1": 144, "symmetry": "A′ (⊥ b)", "relative_intensity": 0, "raman_active": true, "kinetic_energy": "O 85%"}, {"frequency_cm-1": 189, "symmetry": "A′ (⊥ b)", "relative_intensity": 2, "raman_active": true, "kinetic_energy": "O 70%, Mo 30%"}, {"frequency_cm-1": 203, "symmetry": "A′ (⊥ b)", "relative_intensity": 0, "raman_active": true, "kinetic_energy": "O 69%, Mo 31%"}, {"frequency_cm-1": 206, "symmetry": "A″ (∥ b)", "relative_intensity": 0, "raman_active": true, "kinetic_energy": "O 69%, Mo 31%"}, {"frequency_cm-1": 218, "symmetry": "A″ (∥ b)", "relative_intensity": 0, "raman_active": true, "kinetic_energy": "O 59%, Mo 41%"}, {"frequency_cm-1": 222, "symmetry": "A′ (⊥ b)", "relative_intensity": 0, "raman_active": true, "kinetic_energy": "Mo 55%, O 45%"}, {"frequency_cm-1": 238, "symmetry": "A′ (⊥ b)", "relative_intensity": 0, "raman_active": true, "kinetic_energy": "Mo 51%, O 49%"}, {"frequency_cm-1": 240, "symmetry": "A″ (∥ b)", "relative_intensity": 0, "raman_active": true, "kinetic_energy": "O 74%, Mo 26%"}, {"frequency_cm-1": 265, "symmetry": "A″ (∥ b)", "relative_intensity": 4, "raman_active": true, "kinetic_energy": "O 60%, Mo 40%"}, {"frequency_cm-1": 282, "symmetry": "A″ (∥ b)", "relative_intensity": 0, "raman_active": true, "kinetic_energy": "O 95%"}, {"frequency_cm-1": 288, "symmetry": "A′ (⊥ b)", "relative_intensity": 5, "raman_active": true, "kinetic_energy": "O 95%"}, {"frequency_cm-1": 303, "symmetry": "A′ (⊥ b)", "relative_intensity": 3, "raman_active": true, "kinetic_energy": "O 89%"}, {"frequency_cm-1": 304, "symmetry": "A″ (∥ b)", "relative_intensity": 8, "raman_active": true, "kinetic_energy": "O 89%"}, {"frequency_cm-1": 307, "symmetry": "A′ (⊥ b)", "relative_intensity": 2, "raman_active": true, "kinetic_energy": "O 93%"}, {"frequency_cm-1": 324, "symmetry": "A′ (⊥ b)", "relative_intensity": 11, "raman_active": true, "kinetic_energy": "O 81%, Mo 19%"}, {"frequency_cm-1": 332, "symmetry": "A″ (∥ b)", "relative_intensity": 0, "raman_active": true, "kinetic_energy": "O 86%"}, {"frequency_cm-1": 335, "symmetry": "A′ (⊥ b)", "relative_intensity": 15, "raman_active": true, "kinetic_energy": "O 79%, Mo 21%"}, {"frequency_cm-1": 342, "symmetry": "A″ (∥ b)", "relative_intensity": 9, "raman_active": true, "kinetic_energy": "O 86%"}, {"frequency_cm-1": 348, "symmetry": "A′ (⊥ b)", "relative_intensity": 10, "raman_active": true, "kinetic_energy": "O 78%, Mo 22%"}, {"frequency_cm-1": 348, "symmetry": "A″ (∥ b)", "relative_intensity": 3, "raman_active": true, "kinetic_energy": "O 87%"}, {"frequency_cm-1": 368, "symmetry": "A′ (⊥ b)", "relative_intensity": 1, "raman_active": true, "kinetic_energy": "O 89%"}, {"frequency_cm-1": 385, "symmetry": "A″ (∥ b)", "relative_intensity": 2, "raman_active": true, "kinetic_energy": "Mo 58%, O 42%"}, {"frequency_cm-1": 411, "symmetry": "A″ (∥ b)", "relative_intensity": 0, "raman_active": true, "kinetic_energy": "O 98%"}, {"frequency_cm-1": 412, "symmetry": "A″ (∥ b)", "relative_intensity": 1, "raman_active": true, "kinetic_energy": "O 54%, Mo 46%"}, {"frequency_cm-1": 416, "symmetry": "A″ (∥ b)", "relative_intensity": 0, "raman_active": true, "kinetic_energy": "O 99%"}, {"frequency_cm-1": 420, "symmetry": "A′ (⊥ b)", "relative_intensity": 0, "raman_active": true, "kinetic_energy": "O 99%"}, {"frequency_cm-1": 436, "symmetry": "A″ (∥ b)", "relative_intensity": 0, "raman_active": true, "kinetic_energy": "O 93%"}, {"frequency_cm-1": 437, "symmetry": "A′ (⊥ b)", "relative_intensity": 0, "raman_active": true, "kinetic_energy": "O 61%, Mo 39%"}, {"frequency_cm-1": 672, "symmetry": "A″ (∥ b)", "relative_intensity": 27, "raman_active": true, "kinetic_energy": "O 92%", "motion": "stretches Mo–O"}, {"frequency_cm-1": 684, "symmetry": "A′ (⊥ b)", "relative_intensity": 100, "raman_active": true, "kinetic_energy": "O 92%", "motion": "stretches Mo–O"}, {"frequency_cm-1": 689, "symmetry": "A″ (∥ b)", "relative_intensity": 69, "raman_active": true, "kinetic_energy": "O 92%", "motion": "stretches Mo–O"}, {"frequency_cm-1": 730, "symmetry": "A″ (∥ b)", "relative_intensity": 0, "raman_active": true, "kinetic_energy": "O 91%", "motion": "stretches Mo–O"}, {"frequency_cm-1": 754, "symmetry": "A′ (⊥ b)", "relative_intensity": 3, "raman_active": true, "kinetic_energy": "O 90%", "motion": "stretches Mo–O"}, {"frequency_cm-1": 796, "symmetry": "A′ (⊥ b)", "relative_intensity": 33, "raman_active": true, "kinetic_energy": "O 92%", "motion": "stretches Mo–O"}, {"frequency_cm-1": 831, "symmetry": "A′ (⊥ b)", "relative_intensity": 4, "raman_active": true, "kinetic_energy": "O 81%, Mo 19%", "motion": "stretches Mo–O"}, {"frequency_cm-1": 832, "symmetry": "A″ (∥ b)", "relative_intensity": 2, "raman_active": true, "kinetic_energy": "O 80%, Mo 20%", "motion": "stretches Mo–O"}, {"frequency_cm-1": 847, "symmetry": "A′ (⊥ b)", "relative_intensity": 9, "raman_active": true, "kinetic_energy": "O 83%, Mo 17%", "motion": "stretches Mo–O"}, {"frequency_cm-1": 972, "symmetry": "A′ (⊥ b)", "relative_intensity": 0, "raman_active": true, "kinetic_energy": "O 92%", "motion": "stretches Mo–O"}, {"frequency_cm-1": 994, "symmetry": "A″ (∥ b)", "relative_intensity": 0, "raman_active": true, "kinetic_energy": "O 96%", "motion": "stretches Mo–O"}, {"frequency_cm-1": 1018, "symmetry": "A″ (∥ b)", "relative_intensity": 0, "raman_active": true, "kinetic_energy": "O 98%", "motion": "stretches Mo–O"}]}, "ground_state": {"method": "r²SCAN+rVV10", "program": "dft", "energy_above_hull_meV_per_atom": 17, "magnetic_order": "none"}, "notes_on_the_results": {"notes": ["The Born charges, as means over directions and each element's atoms, are 7.45 for Mo and −2.48 for O. A line's dipole needn't follow from the mean Born charges, since their principal values run from 5.85 to 8.48 for Mo and from −5.67 to −0.85 for O.", "The remaining notes are on the crystal's structure and ground state.", "The crystal's relaxation moved far from the starting structure.", "The crystal's strongest bonds, judged by their lengths, formed layers before its relaxation, and now form a three-dimensional network.", "The crystal lies 17 meV per atom above another structure of this formula, in space group P2_1/c."]}, "run_times": {"this_property": ["r²SCAN+rVV10 finite-difference Γ-point phonons with their ground state (16 atoms, 72 k-points): 2.9 min on 16 vCPUs (AMD EPYC).", "r²SCAN DFPT permittivity and Born charges with their ground state (16 atoms, 72 k-points, further k-points of its own for the field's response): 21 s on 16 vCPUs (AMD EPYC).", "Together these used 53 vCPU-minutes."]}}